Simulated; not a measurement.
{"series": "The ions of BH₃₋ₙ(NHMe)ₙ, in the gas", "what_changes": "the number of H ligands that NHMe replaces, n", "about": "These values are gathered from the members' own records, and the series may have further members that aren't given here. A pair of members is compared in the methods that have both. The methods disagree on it if two put it in opposite orders, each by more than any stated margin, and it's otherwise too close to tell if one is within that margin. Signs are counted likewise. A percentage is null where the mean size is within the margin. Agreement between methods doesn't show that they're right.", "quantities": [{"quantity": "the vertical ionisation energy, in eV", "methods_and_checks": ["Single points in PySCF, in a triple-zeta basis with diffuse functions (quadruple zeta for CCSD(T)), on ωB97X-D3(BJ) structures, with a shared spin–orbit shift and, unless the value is vertical, zero-point energy. A member may never have been made. The check that follows covers only the members that are marked as within it. On 58 measured vertical ionisation energies of main-group molecules (all closed-shell, and mostly halides, hydrides and organics), ωB97M-V is off by a mean of 0.14 eV (1.3%), which passes the limit of 3% that was set beforehand, as do its trends."], "members": [{"member": "BH3", "note": "It's within the check.", "ωB97M-V": 13.18, "PBE0-D3(BJ)": 13.02, "r²SCAN-D4": 12.94, "B2GP-PLYP-D3(BJ)": 13.15, "CCSD(T)": 13.29}, {"member": "BH2(NHMe)", "note": "It's within the check.", "ωB97M-V": 10.28, "PBE0-D3(BJ)": 10.17, "r²SCAN-D4": 10.11, "B2GP-PLYP-D3(BJ)": 10.28, "CCSD(T)": 10.38}, {"member": "BH(NHMe)2", "note": "It's within the check.", "ωB97M-V": 8.5, "PBE0-D3(BJ)": 8.24, "r²SCAN-D4": 8.06, "B2GP-PLYP-D3(BJ)": 8.45, "CCSD(T)": 8.55}, {"member": "B(NHMe)3", "note": "It's within the check.", "ωB97M-V": 8.24, "PBE0-D3(BJ)": 7.92, "r²SCAN-D4": 7.68, "B2GP-PLYP-D3(BJ)": 8.16, "CCSD(T)": 8.31}], "agreement": {"margin": 0.05, "all methods": {"on_each_member's_sign": {"agree": 4, "disagree": 0}, "on_each_pair's_order": {"agree": 6, "disagree": 0}}, "PBE0-D3(BJ) against ωB97M-V": {"on_each_member's_sign": {"agree": 4, "disagree": 0}, "on_each_pair's_order": {"agree": 6, "disagree": 0}, "mean_difference": -0.212, "mean_absolute_difference_as_percent_of_the_mean_size": 2.1, "mean_absolute_difference_in_changes_between_members_as_percent_of_their_mean_size": 4.4}, "r²SCAN-D4 against ωB97M-V": {"on_each_member's_sign": {"agree": 4, "disagree": 0}, "on_each_pair's_order": {"agree": 6, "disagree": 0}, "mean_difference": -0.353, "mean_absolute_difference_as_percent_of_the_mean_size": 3.5, "mean_absolute_difference_in_changes_between_members_as_percent_of_their_mean_size": 8.3}, "B2GP-PLYP-D3(BJ) against ωB97M-V": {"on_each_member's_sign": {"agree": 4, "disagree": 0}, "on_each_pair's_order": {"agree": 6, "disagree": 0}, "mean_difference": -0.04, "mean_absolute_difference_as_percent_of_the_mean_size": 0.4, "mean_absolute_difference_in_changes_between_members_as_percent_of_their_mean_size": 1.6}, "CCSD(T) against ωB97M-V": {"on_each_member's_sign": {"agree": 4, "disagree": 0}, "on_each_pair's_order": {"agree": 6, "disagree": 0}, "mean_difference": 0.0825, "mean_absolute_difference_as_percent_of_the_mean_size": 0.8, "mean_absolute_difference_in_changes_between_members_as_percent_of_their_mean_size": 1.3}}}, {"quantity": "the adiabatic ionisation energy, in eV", "methods_and_checks": ["Single points in PySCF, in a triple-zeta basis with diffuse functions (quadruple zeta for CCSD(T)), on ωB97X-D3(BJ) structures, with a shared spin–orbit shift and, unless the value is vertical, zero-point energy. A member may never have been made. Each ion has the lowest form that any start reached. Other isomers weren't searched for, and may lie lower. The check that follows covers only the members that are marked as within it. On 34 measured adiabatic ionisation energies of main-group molecules (mostly small hydrides, halides and alkyls, and none of Ga, In, Sn or Zn), ωB97M-V is off by a mean of 0.16 eV (1.6%), which passes the limit of 3% that was set beforehand, as do its trends."], "members": [{"member": "BH3", "note": "It's within the check.", "ωB97M-V": 11.87, "PBE0-D3(BJ)": 11.75, "r²SCAN-D4": 11.71, "B2GP-PLYP-D3(BJ)": 11.86, "CCSD(T)": 11.98}, {"member": "BH2(NHMe)", "ωB97M-V": 9.73, "PBE0-D3(BJ)": 9.6, "r²SCAN-D4": 9.49, "B2GP-PLYP-D3(BJ)": 9.73, "CCSD(T)": 9.84}, {"member": "BH(NHMe)2", "ωB97M-V": 8.27, "PBE0-D3(BJ)": 8.01, "r²SCAN-D4": 7.83, "B2GP-PLYP-D3(BJ)": 8.21, "CCSD(T)": 8.31}, {"member": "B(NHMe)3", "ωB97M-V": 8.04, "PBE0-D3(BJ)": 7.77, "r²SCAN-D4": 7.57, "B2GP-PLYP-D3(BJ)": 8.01, "CCSD(T)": 8.1}], "agreement": {"margin": 0.05, "all methods": {"on_each_member's_sign": {"agree": 4, "disagree": 0}, "on_each_pair's_order": {"agree": 6, "disagree": 0}}, "PBE0-D3(BJ) against ωB97M-V": {"on_each_member's_sign": {"agree": 4, "disagree": 0}, "on_each_pair's_order": {"agree": 6, "disagree": 0}, "mean_difference": -0.195, "mean_absolute_difference_as_percent_of_the_mean_size": 2.1, "mean_absolute_difference_in_changes_between_members_as_percent_of_their_mean_size": 4.5}, "r²SCAN-D4 against ωB97M-V": {"on_each_member's_sign": {"agree": 4, "disagree": 0}, "on_each_pair's_order": {"agree": 6, "disagree": 0}, "mean_difference": -0.327, "mean_absolute_difference_as_percent_of_the_mean_size": 3.5, "mean_absolute_difference_in_changes_between_members_as_percent_of_their_mean_size": 8.7}, "B2GP-PLYP-D3(BJ) against ωB97M-V": {"on_each_member's_sign": {"agree": 4, "disagree": 0}, "on_each_pair's_order": {"agree": 6, "disagree": 0}, "mean_difference": -0.025, "mean_absolute_difference_as_percent_of_the_mean_size": 0.3, "mean_absolute_difference_in_changes_between_members_as_percent_of_their_mean_size": 1.5}, "CCSD(T) against ωB97M-V": {"on_each_member's_sign": {"agree": 4, "disagree": 0}, "on_each_pair's_order": {"agree": 6, "disagree": 0}, "mean_difference": 0.08, "mean_absolute_difference_as_percent_of_the_mean_size": 0.8, "mean_absolute_difference_in_changes_between_members_as_percent_of_their_mean_size": 2.0}}}, {"quantity": "the peak of the total cross section for ionisation by electrons, in Å²", "methods_and_checks": ["The binary-encounter-Bethe (BEB) model, on PySCF's Hartree–Fock orbitals with its threshold moved to DFT's ionisation energy, or on G₀W₀'s levels from ωB97X-D3(BJ). Both have core potentials beyond Ne. On 13 measured peak cross sections of main-group molecules (etchants, CO2 and halides of Si, Ga, Ge and Sn), BEB on Hartree–Fock's levels is off by a mean of 1.54 Å² (20.6%), and it misses the limits that were set beforehand (20% in values, 50% in their differences, and 85% of those with the right sign). On those 13, BEB on G₀W₀'s levels is off by 22.7%, and misses the limits too. On 7 more (alcohols, oxides of nitrogen and C2H2), which are too few to judge, the two are off by 12.5% and 20.6%, or 16.1% and 19.5% with a rough value for SiMe4."], "members": [{"member": "BH3", "BEB on Hartree–Fock's levels": 3.24, "BEB on G₀W₀'s levels": 3.23}, {"member": "BH2(NHMe)", "BEB on Hartree–Fock's levels": 7.56, "BEB on G₀W₀'s levels": 8.11}, {"member": "BH(NHMe)2", "BEB on Hartree–Fock's levels": 12.4, "BEB on G₀W₀'s levels": 13.6}, {"member": "B(NHMe)3", "BEB on Hartree–Fock's levels": 17.6, "BEB on G₀W₀'s levels": 19.2}], "agreement": {"BEB on G₀W₀'s levels against BEB on Hartree–Fock's levels": {"on_each_member's_sign": {"agree": 4, "disagree": 0}, "on_each_pair's_order": {"agree": 6, "disagree": 0}, "mean_difference": 0.835, "mean_absolute_difference_as_percent_of_the_mean_size": 8.2, "mean_absolute_difference_in_changes_between_members_as_percent_of_their_mean_size": 11.4}}}, {"quantity": "the mean static electronic polarisability, in Å³", "methods_and_checks": ["ωB97M-V without its VV10 term, in PySCF, with all electrons in x2c-TZVPPall and diffuse functions. The polarisability is the electronic part alone, from the dipole in small static fields. The check that follows covers only the members that are marked as within it. On 16 measured polarisabilities (of hydrides, halides, three metallocenes and OsO4), ωB97M-V is off by a mean of 0.31 Å³ (3.6%), which passes the limit of 6% that was set beforehand, as do its trends."], "members": [{"member": "BH3", "ωB97M-V": 2.6}, {"member": "BH2(NHMe)", "ωB97M-V": 5.8}, {"member": "BH(NHMe)2", "ωB97M-V": 8.95}, {"member": "B(NHMe)3", "ωB97M-V": 11.9}]}]}